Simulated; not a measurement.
{"step": "SiF3* → SiF2* + F*", "face": "C49-TiSi₂(021)", "about": "Part of a network of reactions for the thermal atomic layer deposition of TiSi2 on itself. The slab was cut from the crystal at rev-vdW-DF2's lattice (a = 3.537, b = 13.585, c = 3.572 Å), and is 8.6 Å thick, with its lowest 56% of atoms held and Si outermost. In rev-vdW-DF2 it had the lowest surface energy, by only 0.1%, of 34 endings of 9 low-index faces that aren't polar, each in its smallest cell, at chemical potentials midway between those of the film's equilibria with its two neighbouring solids. In rev-vdW-DF2's tests of this slab with Cl, CO and an adatom, a finer k-mesh than the energies' moved an energy of adsorption by up to 0.010 eV (0.7%), a wider cell (where the site was the same) by 0.01 eV (0.8%), and more held layers by 0.04 eV (3.3%), where the percentages are of those energies' mean size. By rev-vdW-DF2's static energies this ending would take up more Si even at the film's Si-poor limit, so a lone fragment here binds to a face that would probably be partly covered. The solid TiSi2 of a cycle's reactions is the usual form, against which this one's static energy is -0.015 eV an atom in rev-vdW-DF2. The film is taken to be this form of the crystal, though it may grow in another, or be amorphous.", "method": "Plane-wave PAW DFT in our DFT code. rev-vdW-DF2 made the structures and vibrations, from starts that learned potentials proposed, and r²SCAN+rVV10, optB88-vdW and RPBE are single points on those structures. optB88-vdW is close kin to rev-vdW-DF2, so their agreement shows little, and RPBE has no dispersion, so it binds large fragments too weakly. A star marks what is adsorbed. Each fragment is alone in its cell on a clean face, where a film that grows is crowded and rough. Energies are electronic, with no zero-point energy unless they say so. The slab is Ti30Si60, with its lowest 50 atoms held, in a cell of 1.36 nm² by 25 Å, with a dipole correction. Its k-mesh is 2×2 shifted for structures and 3×3 for energies, which are extrapolated from a Gaussian smearing of 0.2 eV. Each energy had a search for lower electronic states. rev-vdW-DF2's also tested for a magnet, and the other methods have spin only where it found one. Wavenumbers are with the slab held still, so by the reduced mass the stretch of a bond to one of its atoms is too low, by up to about half where that atom is much the lighter. Reactants and products are each at their lowest found, and apart, from runs that aren't among those timed here. Atoms count as bonded within 1.22 times the sum of their covalent radii plus 0.1 Å, and hollows of different stacking aren't told apart.", "search": "The learned potential PET-MAD began 18 scans and 40 guesses with the bonds half made, and refined the lowest, which it also tried at 24 other places. Another learned potential climbed from 32 copies of the lowest tops. DFT tried 4 of the lowest paths, and a lower one may exist. Moves between sites and conformers are taken to be faster than the step. One calculator jumped between all these structures, which is the likely cause of any warning on its trajectory's energy.", "known_errors": ["Against 15 barriers of small molecules on Ru, Rh, Ir and NiAl, derived from measurements (three are those of functionals that match molecular beams, one of them RPBE), the mean absolute error was 0.41 eV (46% of the mean size) in rev-vdW-DF2, 0.50 (55%) in r²SCAN+rVV10, 0.35 (39%) in optB88-vdW and 0.16 (18%) in RPBE. On average rev-vdW-DF2 put the 7 from the gas 0.56 eV (77%) too low, the 5 splittings on the surface 0.29 eV (31%) too low and the 3 recombinations 0.28 eV (22%) too high. In rev-vdW-DF2, 29 differences between them of over 0.2 eV (0.87 on average) were 58% off, and 86% had the right sign. So rev-vdW-DF2 missed our pass mark (0.2 eV and 25%, with differences under 50% off and 85% right in sign). RPBE met it. Trends between faces are barely tested. No measured case had a halogen, a precursor or a large ligand, or was on Mo or a silicide.", "A random 162 steps were searched again on PET-MAD alone, about three times as hard and from another seed. In rev-vdW-DF2 its top was over 0.1 eV lower (about 14% of a typical barrier) in 24, and that much higher in 11. Only 10 of the lower ones were converged saddles that lead to the products, and those were at most 0.5 eV lower.", "As a test of the program alone, VASP made r²SCAN+rVV10 single points on the same structures for 1099 steps of smaller fragments without spin. Its barriers differed from our DFT code's by a mean 0.004 eV (0.6% of their mean size), and by at most 0.03."], "outcome": "The top is a saddle that was converged on DFT's forces, with a negative curvature along its mode. DFT relaxations from its two sides gave the structures before and after it. Those could stop at 0.05 eV/Å, so either may be a shelf and no true minimum.", "top_above_the_reactants_eV": {"rev-vdW-DF2": 0.72, "r²SCAN+rVV10": 0.88, "optB88-vdW": 0.79, "RPBE": 0.79, "range": "0.16 eV, 20% of their mean size (0.16 eV without RPBE)"}, "reaction_energy_eV": {"rev-vdW-DF2": 0.12, "r²SCAN+rVV10": 0.1, "optB88-vdW": 0.2, "RPBE": 0.2, "range": "0.10 eV, 65% of their mean size (0.10 eV without RPBE)", "signs": "agree"}, "rates": {"about": "By transition-state theory, at kT/h over the highest in free energy of the top and the two sides, with no tunnelling, diffusion or count of equivalent paths. Where two fragments meet, a constant is per site, and is to be multiplied by both coverages. The adsorbate's atoms vibrate harmonically on a rigid slab, with imaginary modes and those under 50 cm⁻¹ raised to that, which understates the entropy of what is loosely bound.", "°C": [200, 300, 400], "forward": {"rev-vdW-DF2_zero_point_change_to_the_top_eV": -0.04, "rev-vdW-DF2_prefactor_over_the_top_at_300_°C_per_s": "1.6e+12", "log10_rate_constant_per_s": {"rev-vdW-DF2": [4.9, 6.2, 7.2], "r²SCAN+rVV10": [3.2, 4.8, 5.9], "optB88-vdW": [4.2, 5.6, 6.6], "RPBE": [4.1, 5.6, 6.6], "range": [1.7, 1.4, 1.3], "range_without_RPBE": [1.7, 1.4, 1.3]}}, "backward": {"rev-vdW-DF2_zero_point_change_to_the_top_eV": -0.01, "rev-vdW-DF2_prefactor_over_the_top_at_300_°C_per_s": "4.9e+12", "log10_rate_constant_per_s": {"rev-vdW-DF2": [6.5, 7.6, 8.3], "r²SCAN+rVV10": [4.4, 5.9, 6.9], "optB88-vdW": [6.5, 7.6, 8.4], "RPBE": [6.4, 7.5, 8.3], "range": [2.1, 1.7, 1.5], "range_without_RPBE": [2.1, 1.7, 1.5]}}}, "in_rev-vdW-DF2": {"apart": {"SiF3*": "Si to 1 Si", "F*": "F to 1 Si and 1 Ti", "SiF2*": "Si to 2 Si"}, "along_the_path": {"before": {"eV_against_the_top_on_the_structures_mesh": -0.33, "parting_Si2–F4_Å": 1.62, "bonded": "Si to 1 Si and 1 Ti"}, "top": {"eV_against_the_top_on_the_structures_mesh": 0.0, "parting_Si2–F4_Å": 2.07, "bonded": "Si to 2 Si and 1 Ti; F to 1 Si"}, "after": {"eV_against_the_top_on_the_structures_mesh": -0.23, "parting_Si2–F4_Å": 3.27, "bonded": "Si to 1 Si and 1 Ti; F to 1 Si"}}, "at_the_top": {"bonds_to_the_slab_Å": {"Si2–Ti(s)": [2.52], "Si2–Si(s)": [2.66, 2.88], "F4–Si(s)": [1.79]}, "own_bonds_Å": {"F1–Si2": 1.61, "Si2–F3": 1.6, "Si2–F4": 2.07}, "bader_charge_e": -0.84, "bader_charges_e": {"F1": -0.86, "Si2": 1.76, "F3": -0.85, "F4": -0.88}, "work_function_eV": {"clean": 4.95, "with_it": 5.3}, "d_band_centre_of_the_bonded_atoms_when_clean_eV": 1.01, "largest_move_of_a_slab_atom_Å": 0.09, "wavenumbers_cm-1": "138i 57 92 97 143 176 208 264 357 468 815 861", "structure_Å": "F1 0.00 0.00 2.08; Si2 -0.40 1.38 1.36; F3 -1.12 2.19 2.54; F4 1.45 2.17 1.81; Ti(s) -0.61 2.00 -1.07; Si(s) -2.31 0.06 -0.35; Si(s) 1.77 2.17 0.06"}}, "run_times": ["a search for a fragment's poses with the learned potential PET-MAD (94 atoms): 326 s on 16 vCPUs (AMD EPYC).", "a search for a step's saddles with the learned potential PET-MAD (94 atoms): 1,073 s on 16 vCPUs (AMD EPYC).", "rev-vdW-DF2 search for a saddle and its ends in our DFT code, with the learned potential PET-MAD choosing the steps, 2 runs (94 atoms): 611 to 808 s each on 16 vCPUs (Intel Xeon).", "rev-vdW-DF2 relaxation of a slab in our DFT code (90 atoms): 52 s on 16 vCPUs (Intel Xeon).", "rev-vdW-DF2 single point on a slab in our DFT code, with a search for lower electronic states, 3 runs (90 to 94 atoms): 31 to 283 s each on 16 vCPUs (AMD EPYC, Intel Xeon).", "r²SCAN+rVV10 single point on a slab in our DFT code, with a search for lower electronic states, 2 runs (90 to 94 atoms): 119 to 137 s each on 16 vCPUs (AMD EPYC).", "optB88-vdW single point on a slab in our DFT code, with a search for lower electronic states, 2 runs (90 to 94 atoms): 33 to 42 s each on 16 vCPUs (AMD EPYC).", "RPBE single point on a slab in our DFT code, with a search for lower electronic states, 2 runs (90 to 94 atoms): 32 to 44 s each on 16 vCPUs (AMD EPYC).", "searches for saddles and their ends with a learned potential, and not DFT (94 atoms): 27 s on one shared H100.", "rev-vdW-DF2 force constants of an adsorbate by finite differences in our DFT code (94 atoms): 337 s on 16 vCPUs (AMD EPYC)."]}